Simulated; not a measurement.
{"formula": "ZnMnIn4S8", "space_group": "Cm", "property": "electric field gradients and quadrupole couplings", "method": {"name": "r²SCAN+rVV10", "program": "dft", "known_error": "In our tests on 74 crystals, none a known magnet or with a U, 83 quadrupole couplings lay typically 10% from the measured ones, but small ones can be far off, and in four salts with nearly degenerate d orbitals Fe's Mössbauer splittings were mostly 1.6 to 3 times too large."}, "notes": ["The gradients are for atoms at rest. Vzz is the tensor's principal value of largest size. A coupling is the size of eQVzz/h, for the isotope's tabulated quadrupole moment Q (Stone, IAEA, INDC(NDS)-0833, 2021). A site's number counts its element's sites in the structure's order.", "Spin–orbit coupling is left out, which can move the gradients at and beside In. In our tests it moved some heavy elements' by next to nothing, and Bi's in Bi₂Se₃ by over half.", "The gradients are those of the magnetic state, whose order, uneven filling of the orbitals or slight distortion can give a site a gradient or an asymmetry that the structure's symmetry forbids. Where it makes a site's atoms differ, the largest is given. An NQR line leaves out the hyperfine field of that order, which would split it.", "The remaining notes are on the crystal's structure and ground state.", "Without a U, the gap in r²SCAN+rVV10 of a compound with moments on an open d shell can be several times too narrow.", "r²SCAN+rVV10 can choose the wrong magnetic order, or give one to a crystal that really has none."], "caution": "Some of these results are doubtful; see the notes after them.", "values": {"sites": {"Zn": {"Vzz_1e21_V_per_m2": -1.77, "asymmetry": 0.38, "isotope": "67Zn", "quadrupole_coupling_size_MHz": 5.22, "highest_NQR_line_MHz": 1.52}, "Mn": {"Vzz_1e21_V_per_m2": 0.88, "asymmetry": 0.14, "isotope": "55Mn", "quadrupole_coupling_size_MHz": 7.06, "highest_NQR_line_MHz": 2.11}, "In1": {"Vzz_1e21_V_per_m2": -6.56, "asymmetry": 0.04, "Vzz_axis": "towards a neighbouring S", "isotope": "115In", "quadrupole_coupling_size_MHz": 123, "highest_NQR_line_MHz": 20.4}, "In2": {"Vzz_1e21_V_per_m2": -4.18, "asymmetry": 0.25, "Vzz_axis": "at 13° to its shortest bond (to S)", "isotope": "115In", "quadrupole_coupling_size_MHz": 78.1, "highest_NQR_line_MHz": 12.9}, "In3": {"Vzz_1e21_V_per_m2": 3.58, "asymmetry": 0.22, "Vzz_axis": "along a", "isotope": "115In", "quadrupole_coupling_size_MHz": 66.8, "highest_NQR_line_MHz": 11.1}, "In4": {"Vzz_1e21_V_per_m2": -8.32, "asymmetry": 0.03, "Vzz_axis": "along a (towards a neighbouring S)", "isotope": "115In", "quadrupole_coupling_size_MHz": 155, "highest_NQR_line_MHz": 25.9}, "S1": {"Vzz_1e21_V_per_m2": -4.46, "asymmetry": 0.08, "isotope": "33S", "quadrupole_coupling_size_MHz": 7.48, "highest_NQR_line_MHz": 3.74}, "S2": {"Vzz_1e21_V_per_m2": 9.57, "asymmetry": 0.35, "isotope": "33S", "quadrupole_coupling_size_MHz": 16.1, "highest_NQR_line_MHz": 8.19}, "S3": {"Vzz_1e21_V_per_m2": -5.44, "asymmetry": 0.07, "isotope": "33S", "quadrupole_coupling_size_MHz": 9.12, "highest_NQR_line_MHz": 4.56}, "S4": {"Vzz_1e21_V_per_m2": -7.99, "asymmetry": 0.68, "isotope": "33S", "quadrupole_coupling_size_MHz": 13.4, "highest_NQR_line_MHz": 7.21}, "S5": {"Vzz_1e21_V_per_m2": 5.86, "asymmetry": 0.98, "isotope": "33S", "quadrupole_coupling_size_MHz": 9.84, "highest_NQR_line_MHz": 5.66}, "S6": {"Vzz_1e21_V_per_m2": 10.6, "asymmetry": 0.44, "isotope": "33S", "quadrupole_coupling_size_MHz": 17.7, "highest_NQR_line_MHz": 9.13}, "S7": {"Vzz_1e21_V_per_m2": -5.08, "asymmetry": 0.07, "isotope": "33S", "quadrupole_coupling_size_MHz": 8.52, "highest_NQR_line_MHz": 4.27}, "S8": {"Vzz_1e21_V_per_m2": -8.07, "asymmetry": 0.27, "isotope": "33S", "quadrupole_coupling_size_MHz": 13.5, "highest_NQR_line_MHz": 6.85}}}, "structure": {"cell": {"a": 24.998, "b": 3.879, "c": 6.701, "beta": 95.28}, "sites": [["Zn", "2a", 0, 0, 0], ["Mn", "2a", 0.1474, 0, 0.3855], ["In", "2a", 0.3007, 0, 0.7715], ["In", "2a", 0.4986, 0, 0.5113], ["In", "2a", 0.6453, 0, 0.8917], ["In", "2a", 0.7997, 0, 0.2678], ["S", "2a", 0.0945, 0, 0.0434], ["S", "2a", 0.2037, 0, 0.7354], ["S", "2a", 0.344, 0, 0.4513], ["S", "2a", 0.4657, 0, 0.8435], ["S", "2a", 0.5982, 0, 0.5323], ["S", "2a", 0.7033, 0, 0.2445], ["S", "2a", 0.8449, 0, 0.9515], ["S", "2a", 0.9632, 0, 0.3121]], "relaxed_in": "r²SCAN+rVV10", "starting_structure": "a calculated one from the Materials Project"}, "ground_state": {"method": "r²SCAN+rVV10", "program": "dft", "energy_above_hull_meV_per_atom": 37, "magnetic_order": "antiferromagnetic"}, "notes_on_the_results": {"notes": ["By Löwdin's projections, In1's p orbital along the axis of Vzz holds 0.54 electrons, and the two across it 0.49 each on average; In2's p orbital along the axis of Vzz holds 0.53 electrons, and the two across it 0.51 each on average; In4's p orbital along the axis of Vzz holds 0.54 electrons, and the two across it 0.49 each on average. These counts move charge from anions to cations, so they compare only between sites with like neighbours, and to about 0.03 electron. In our tests an imbalance of under 0.2 electron followed the gradient poorly.", "Where the asymmetry is near 1, Vzz's sign and axis say little."]}, "run_times": {"this_property": ["r²SCAN+rVV10 single point with electric field gradients (28 atoms, 60 k-points, spin-polarised): 68 s on 16 vCPUs (AMD EPYC).", "r²SCAN+rVV10 single point (28 atoms, 60 k-points, spin-polarised): 86 s on 16 vCPUs (AMD EPYC).", "Together these used 41 vCPU-minutes."]}}